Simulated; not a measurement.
{"formula": "BiPt2O6", "space_group": "P-31m", "property": "Bader charges", "method": {"name": "r²SCAN, with Bader's analysis of the density", "program": "our DFT code", "known_error": "In our tests on over 100 crystals, our DFT code's and VASP's mean charges of an element differed by 0.01 e in the median, and by about 0.3 e at most, in perchlorates, where our DFT code's match a calculation with all the electrons."}, "notes": ["A Bader charge is not an oxidation state: in a salt it's usually smaller, and in an alloy it also counts how the atoms share the space.", "Our own script averages the atoms' charges, and gives any maximum of the density on a bond between two like atoms of a non-metal or metalloid to those atoms.", "Electrons between the atoms, as in an electride, count as an atom's unless the density has a maximum there.", "The values leave out spin–orbit coupling."], "values": {"mean_charges_e": {"Bi": 2.17, "Pt": 1.72, "O": -0.94}, "mean_basin_volumes_Å3": {"Bi": 16.9, "Pt": 12.3, "O": 12.1}}, "structure": {"cell": {"a": 5.274, "c": 4.729}, "sites": [["Bi", "1a", 0, 0, 0], ["Pt", "2d", "1/3", "2/3", 0.5], ["O", "6k", 0.3645, 0, 0.2725]], "relaxed_in": "r²SCAN", "starting_structure": "a calculated one from the Alexandria database"}, "ground_state": {"method": "r²SCAN", "program": "our DFT code", "energy_above_hull_meV_per_atom": 42, "magnetic_order": "none"}, "notes_on_the_results": {"notes": ["The remaining notes are on the crystal's structure and ground state.", "Spin–orbit coupling takes the ground state's density of states at the Fermi level from 0.23 to 0.29 per eV per atom."]}, "run_times": {"this_property": ["Our DFT code, r²SCAN single point with Bader charges (9 atoms, 1,100 k-points): 19 s on 4 vCPUs (AMD EPYC)."]}}